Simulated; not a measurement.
{"formula": "Sr5Pb4", "space_group": "Pnma", "property": "orbital make-up of the electronic states", "method": {"name": "r²SCAN, with Löwdin's projections of the states", "program": "our DFT code", "known_error": "In our tests on 61 crystals, our DFT code and VASP agreed within 0.05 eV on a centre and 1 point on a share nine times in ten, but another choice of orbitals often changes a share by 10 to 60% of itself, and typically moves a centre by 0.1 eV, or by 0.3 for an early metal's d and 0.7 for a metal's p."}, "notes": ["Our DFT code projects the states on free atoms' orbitals, made orthogonal by Löwdin's method, and our own script averages over energy, so counts and shares are approximate.", "A shell's centre is the mean energy of the middle 80% of its filled states, over all its element's atoms, and its marks are the means around their 10% and 90% points. Its count includes its share of the bonds, so a formally empty shell has one too.", "Energies are from the Fermi level, and states are counted down to −17 eV. A shell may have gaps between its marks, so its centre is a mean and needn't be a level. Weight in a distant band can pull a mark far out, and the centre too.", "Densities of states are of both spins, and are converged to about 5%, except beside narrow peaks and in dips. Those at the Fermi level are averaged over about 0.1 eV, so beside a steep edge they take in its tail.", "The rest of the states lies in shells that aren't named, such as most elements' outer s, or in no orbital, as between the atoms. Most metals' empty p shells aren't projected on, so their neighbours' counts and shares take in part of that weight.", "The empty d shell of Sr is projected on for the shares, and not for the counts.", "The d shell of Sr is wide enough to take in part of the neighbours' states, so its weight at the Fermi level can be too high.", "These states are calculated without spin–orbit coupling, which would split Pb 6p."], "caution": "The crystal's structure or ground state is in some doubt; see the notes after the results.", "values": {"filled_shells": {"Pb 6s": {"electrons_per_atom": 1.8, "centre_eV": -8.1, "lower_mark_eV": -9.1, "upper_mark_eV": -6.5}, "Pb 6p": {"electrons_per_atom": 3.7, "centre_eV": -1.17, "lower_mark_eV": -2.6, "upper_mark_eV": -0.2}}, "states_at_the_fermi_level_per_eV_per_atom": 0.7, "mean_states_per_eV_per_atom_in_ranges_from_the_fermi_level": {"−1.5 to 0 eV": 0.87, "−0.3 to 0 eV": 0.87, "0 to 0.3 eV": 0.68, "0 to 1.5 eV": 0.38}, "shares_at_the_fermi_level_percent": {"Pb 6p": 57, "Sr 4d": 39, "the rest": 4}, "states_at_the_fermi_level_per_eV_per_atom_of_its_element": {"Sr 4d": 0.49, "Pb 6s": 0.007, "Pb 6p": 0.89}}, "structure": {"cell": {"a": 8.539, "b": 17.548, "c": 9.039}, "sites": [["Sr", "4c", 0.1515, 0.25, 0.0066], ["Sr", "8d", -0.0156, 0.0954, 0.3179], ["Sr", "8d", 0.1783, 0.621, 0.1704], ["Pb", "4c", 0.0249, 0.25, 0.608], ["Pb", "4c", 0.2679, 0.25, 0.3648], ["Pb", "8d", 0.1607, 0.0415, 0.9732]], "relaxed_in": "r²SCAN", "starting_structure": "a calculated one from the Materials Project"}, "ground_state": {"method": "r²SCAN", "program": "our DFT code", "energy_above_hull_meV_per_atom": 29, "magnetic_order": "ferromagnetic", "kind_of_order_is_decided_in_this_method": false}, "notes_on_the_results": {"notes": ["Within 1.5 eV of the Fermi level the density of states, per eV and atom and averaged over about 0.1 eV, is highest (1.12) at −0.30 eV. It stays above half of that from −1.48 to +0.23 eV. Unaveraged, it is under 0.002, as in a gap or a very light band, from about +0.52 to +0.82 eV.", "The remaining notes are on the crystal's structure and ground state.", "The magnetic order is undecided, since a rougher run with opposed spins, which are slight within the atomic spheres, ended near or below parallel spins and wasn't followed up. DFT often gives a metal weak moments that the real one lacks, so this one's may not be real.", "Spin–orbit coupling takes the ground state's density of states at the Fermi level from 0.70 to 0.85 per eV per atom. So large a change may come from a sharp peak, and is then unreliable."]}, "run_times": {"this_property": ["Our DFT code, r²SCAN single point with density of states, 2 runs (36 atoms, 48 k-points, 256-point k-mesh for the density of states, spin-polarised): 11 to 19 min each on 16 vCPUs (Intel Xeon).", "Of these, the runs added for the analysis of the shells (methods run: r²SCAN) used 2.8 vCPU-hours.", "Of these, the runs added for the analysis of the Fermi level (methods run: r²SCAN) used 5.1 vCPU-hours.", "A calculation may also rest on runs that weren't added for it."]}}